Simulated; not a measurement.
{"property": "migration barrier of a dopant or an impurity", "host": "ZnSe", "host_structure": "zinc-blende", "guest": "Ge", "defect": "interstitial Ge", "charge": 0, "unpaired_electrons": 0, "choice_of_charge": "A rough first look in r²SCAN tried the charges +4, +2 and 0. This one was taken as the lowest of those over part of the gap. It needn't be the stable one at a given Fermi level.", "definition": "The highest point of the lowest path that was found on which the guest can travel without end in at least one direction, counted from the defect's lowest form (a form is a relaxed local minimum), at a fixed charge and spin. As for diffusion in equilibrium, the path needn't pass through that form, though a guest that starts there has to get out of it first. The guest may take a host atom's site while that atom stays beside it (within 3.3 Å for the lowest form, unless the path has a lower one, and about 4.7 Å on the way, or 0.3 Å more in the larger cell). It leaves out the energy to form the defect, and any trapping at others.", "method": "Plane-wave PAW DFT in our DFT code, on the host's r²SCAN lattice, with the supercell fixed and all atoms free. Forms were relaxed from many starts and joined by climbing-image elastic bands, in r²SCAN at 420 eV, in 64 sites with 2×2×2 k-points. The search then went on from its low forms and hops in 128 sites with one mean-value k-point. In all it took 110 relaxations and 74 bands in r²SCAN. r²SCAN's barrier is from single points on the deciding structures, at 520 eV with 2×2×2 k-points. HSE06's adds to each of those the change from r²SCAN to HSE06 in the 64-site cell, where both relaxed the forms and the bands. HSE06 had no search of its own. The barrier has no spin polarisation. Single points at 420 eV, with the searches' k-points, then tested the lowest form and the highest saddle against r²SCAN's triplet and, if that lay under 2.5 eV above, against a start with opposite spins. Warnings about magnetism can come from those. There is no zero-point, thermal, spin–orbit or added dispersion term.", "known_errors": "Against measured barriers of interstitials, r²SCAN missed 13 in covalent semiconductors, mostly silicon, by 0.11 eV on average (at worst 0.75 too low); 5 of H, Li and He in TiO₂, SnO₂ and In₂O₃ by 0.42 eV on average (at worst 1.15 too low); and 10 loosely measured ones, most in nitrides, by 0.43 eV on average (at worst 1.15 too low). HSE06 did about as well. None was of a halogen or in HfO₂, ZrO₂ or Al₂O₃, and a measured barrier can include trapping or be along a harder direction. The search can miss a lower form or path. A second one, with other random starts and twice the effort, moved 3 of 97 barriers by over 0.1 eV. VASP, on the same structures, came within 0.02 eV of 18 r²SCAN barriers of closed-shell defects in hosts with a gap, on average, and 0.11 at worst.", "migration_barrier_eV": {"r2SCAN": 0.57, "HSE06": 0.55}, "r2SCAN_barrier_is_for_travel": "in all three dimensions", "directions": {"about": "These are r²SCAN's as relaxed, and those by extent count from form A. Directions and planes are in the conventional cell, and stand for their equivalents, which together may span more dimensions than one path does. All but the lowest had a lighter search, and so are upper bounds.", "r2SCAN_barriers_by_extent_of_travel_eV": {"in all three dimensions": 0.51}}, "path": {"about": "Structures and energies here are r²SCAN's as relaxed, before the final single points, and energies count from form A. A letter stands for all of a form's copies by symmetry, and a hop may be taken either way. Up to five of the lowest forms are listed, with those on the path. Other atoms than those named may lie well off their sites.", "forms": {"A": {"r2SCAN_energy_eV": 0.0, "is": "Ge between the sites. Nearest to the guest are 1 Zn at 2.27 Å, 2 Se at 2.56 to 2.60 Å and 1 Zn at 2.82 Å."}, "B": {"r2SCAN_energy_eV": 0.01, "is": "Ge between the sites. Nearest to the guest are 1 Zn at 2.26 Å and 3 Se at 2.71 Å."}, "C": {"r2SCAN_energy_eV": 0.03, "is": "Ge 1.0 Å from a site of Se, with a displaced Se atom 2.3 Å from it. Nearest to the guest are 1 Se at 2.30 Å and 2 Zn at 2.32 to 2.36 Å."}, "D": {"r2SCAN_energy_eV": 0.5, "is": "Ge between the sites. Nearest to the guest are 1 Zn at 2.31 Å and 2 Se at 2.60 to 2.61 Å."}, "E": {"r2SCAN_energy_eV": 0.53, "is": "Ge 0.5 Å from a site of Zn, with a displaced Zn atom 2.4 Å from it. Nearest to the guest are 1 Zn at 2.40 Å, 3 Se at 2.69 to 2.70 Å and 1 Se at 3.00 Å."}}, "hops": [{"hop": 1, "between": ["A", "C"], "largest_moves": "Ge by 1.3 Å and Se by 1.0 Å", "r2SCAN_energies_along_it_eV": [0.04, 0.06, 0.12, 0.17, 0.09, 0.07]}, {"hop": 2, "between": ["C", "C"], "largest_moves": "Se by 1.4 Å", "r2SCAN_energies_along_it_eV": [0.03, 0.09, 0.18, 0.09, 0.03]}, {"hop": 3, "between": ["C", "C"], "largest_moves": "Ge by 1.3 Å", "r2SCAN_energies_along_it_eV": [0.03, 0.16, 0.43, 0.51, 0.47, 0.33, 0.08, 0.03], "is_the_highest": true}], "a_sequence_of_hops_that_repeats": [1, 2, 3, 1], "at_the_highest_saddle": "Nearest to the guest are 1 Zn at 2.31 Å, 1 Se at 2.46 Å and 1 Se at 2.78 Å."}, "r2SCAN_as_relaxed_by_sites_in_the_supercell_eV": {"64": 0.61, "128": 0.51, "64, for the larger cell's form and saddle": 0.57}, "structures": {"about": "The cells are the host's r²SCAN ones. The atoms are those within 4.5 Å of the guest, in Å from it, as r²SCAN relaxed them. The saddle needn't lie beside the lowest form.", "space_group": "F-43m (216)", "conventional_cell_ang": [[5.666, 0.0, 0.0], [0.0, 5.666, 0.0], [0.0, 0.0, 5.666]], "supercell_ang": [[0.0, 11.332, 11.332], [11.332, 0.0, 11.332], [11.332, 11.332, 0.0]], "lowest_form": ["Ge 0.00 0.00 0.00", "Zn -0.88 0.84 -1.92", "Se 0.79 2.28 0.85", "Se -2.34 -0.87 0.70", "Zn 1.82 -1.99 -0.84", "Zn 2.13 0.62 2.07", "Se 0.74 -0.98 -2.83", "Zn -0.80 -2.25 2.01", "Se 0.62 -0.79 3.41", "Se 3.47 -0.74 0.52", "Se 0.57 -3.62 0.51", "Zn 2.01 3.47 -0.90", "Zn -0.89 3.55 2.02", "Zn -3.69 0.69 1.97", "Se -2.49 2.30 -2.69", "Zn -3.63 -2.17 -0.93"], "highest_saddle": ["Ge 0.00 0.00 0.00", "Zn -2.29 0.24 0.24", "Se -0.04 -1.74 -1.74", "Se -0.41 1.94 1.94", "Zn 1.12 -2.69 0.27", "Zn 1.12 0.27 -2.70", "Se 2.39 1.75 -1.17", "Se 2.39 -1.17 1.75", "Zn 0.96 3.15 0.35", "Zn 0.96 0.34 3.15", "Zn 3.74 0.27 0.27", "Se -3.46 -1.18 1.77", "Se -3.46 1.77 -1.18", "Se -0.47 -3.94 1.67", "Se -0.47 1.67 -3.94", "Zn -2.02 -2.70 -2.70", "Zn -1.89 3.09 -2.52", "Zn -1.89 -2.52 3.09"]}, "warnings_in_any_run_including_those_set_aside": {"cutoff_below_recommended": "The cutoff of 420 eV is below the recommended 500 eV.", "neb_end_point": "The last end point is at least 0.076 eV higher than another geometry on the same side of the energy maximum, so the barrier from this end point is underestimated.", "barrier_in_doubt": "The path is highest at an end point, so it has no barrier, to the accuracy of force_tolerance.", "lost_moment": "An atom or the cell lost its initial magnetic moment."}, "run_times": ["a first look at one charge, with several r²SCAN relaxations side by side, in our DFT code (65 atoms): 903 s on 16 vCPUs (AMD EPYC).", "a stretch of the search, which is many r²SCAN relaxations and elastic bands, in our DFT code, 8 runs (65 to 129 atoms): 3,656 to 6,505 s each on 16 vCPUs (AMD EPYC).", "r²SCAN single point, in our DFT code, 2 runs (65 atoms): 49 to 80 s each on 16 vCPUs (AMD EPYC).", "r²SCAN single point, at the higher cutoff and on the finer mesh, in our DFT code, 6 runs (129 atoms): 190 to 361 s each on 16 vCPUs (AMD EPYC).", "relaxations in r²SCAN and then in HSE06, in our DFT code, 2 runs (65 atoms): 297 to 319 s each on 16 vCPUs (AMD EPYC).", "elastic bands in r²SCAN and then in HSE06, with their ends' relaxations, in our DFT code, 4 runs (65 atoms): 1,710 to 2,474 s each on 16 vCPUs (AMD EPYC).", "HSE06 single point, in our DFT code (65 atoms): 267 s on 16 vCPUs (AMD EPYC).", "r²SCAN single points that test a closed shell against spin-polarised states, in our DFT code (129 atoms): 497 s on 16 vCPUs (AMD EPYC).", "r²SCAN and HSE06 single points that test a closed shell against spin-polarised states, in our DFT code, 2 runs (65 atoms): 1,773 to 2,356 s each on 16 vCPUs (AMD EPYC).", "r²SCAN and HSE06 single points that test a closed shell against spin-polarised states, in our DFT code (65 atoms): 1,248 s on 32 vCPUs (AMD EPYC)."]}